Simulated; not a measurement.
{"formula": "BaVO3Cl", "space_group": "Pnma", "property": "band gap", "method": {"name": "HSE06, without phonons or spin–orbit coupling, but for the values that name the coupling", "program": "dft", "known_error": "In our tests on 25 oxides of early transition metals to which it gave 2 to 4 eV, HSE06 missed the measured gap, mostly an edge of absorption, by 0.4 eV on average, and was usually too wide."}, "notes": ["Coordinates of k are in the reciprocal axes of the conventional cell."], "structure": {"cell": {"a": 10.516, "b": 5.271, "c": 7.387}, "sites": [["Ba", "4c", 0.1958, 0.25, 0.0972], ["V", "4c", 0.0428, 0.25, 0.5485], ["O", "4c", 0.143, 0.25, 0.7142], ["O", "8d", 0.0932, 0.5073, 0.4058], ["Cl", "4c", 0.3956, 0.25, 0.4251]], "relaxed_in": "r²SCAN", "starting_structure": "a calculated one from the Materials Project"}, "values": {"band_gap_eV": 3.63, "gap_type": "indirect", "valence_top_at": "zone-boundary point k = (0, 0, 0.5)", "conduction_bottom_at": "Γ", "least_direct_gap_eV": 3.67, "least_direct_gap_at": "Γ", "band_gap_with_spin_orbit_eV": 3.62}, "ground_state": {"method": "r²SCAN", "program": "dft", "energy_above_hull_meV_per_atom": 0, "band_gap_eV": 2.52, "magnetic_order": "none"}, "notes_on_the_results": {"notes": ["The gap with spin–orbit coupling is HSE06's, less the 0.01 eV that the coupling takes from the gap in r²SCAN on this structure."]}, "run_times": {"this_property": ["HSE06 single point with band energies (24 atoms, 45 k-points, bands at 8 k-points): 52 s on 16 vCPUs (AMD EPYC).", "r²SCAN+SOC single point with band energies (24 atoms, 45 k-points, with a search for the band edges over many further k-points): 24 s on 16 vCPUs (AMD EPYC).", "Together these used 20 vCPU-minutes.", "Of these, the runs added for a study of the band edges with spin–orbit coupling (methods run: r²SCAN+SOC) used 6.4 vCPU-minutes.", "A calculation may also rest on runs that weren't added for it."]}}